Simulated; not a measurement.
{"formula": "K2PaNpSe4", "space_group": "P2/m", "property": "orbital make-up of the electronic states", "method": {"name": "r²SCAN+rVV10, with Löwdin's projections of the states", "program": "our DFT code", "known_error": "In our tests on 61 crystals, our DFT code and VASP agreed within 0.05 eV on a centre and 1 point on a share nine times in ten, but another choice of orbitals often changes a share by 10 to 60% of itself, and typically moves a centre by 0.1 eV, or by 0.3 for an early metal's d and 0.7 for a metal's p."}, "notes": ["Our DFT code projects the states on free atoms' orbitals, made orthogonal by Löwdin's method, and our own script averages over energy, so counts and shares are approximate.", "A shell's centre is the mean energy of the middle 80% of its filled states, over all its element's atoms, and its marks are the means around their 10% and 90% points. Its count includes its share of the bonds, so a formally empty shell has one too.", "Energies are from the Fermi level, and states are counted down to −12 eV, or −17 for K 3p, Pa 6d, Np 6d and Se 4p. A shell may have gaps between its marks, so its centre is a mean and needn't be a level. Weight in a distant band can pull a mark far out, and the centre too.", "In reality the 5f states of Pa and Np are much changed by spin–orbit coupling and by correlation, which are left out, so their figures are only a rough guide.", "Densities of states are of both spins, and are converged to about 5%, except beside narrow peaks and in dips. Those at the Fermi level are averaged over about 0.1 eV, so beside a steep edge they take in its tail.", "The empty d shell of K isn't projected on, though those of Ca, Sr and Ba are. So the other atoms' figures take in part of that weight, and can read up to about a fifth higher than they would beside one of those three.", "The rest of the states lies in shells that aren't named, such as most elements' outer s, or in no orbital, as between the atoms. Most metals' empty p shells aren't projected on, so their neighbours' counts and shares take in part of that weight.", "The d shells of Pa and Np are wide enough to take in part of the neighbours' states, so their weight in the filled states and at the Fermi level can be too high.", "These states are calculated without spin–orbit coupling, which would split Se 4p.", "The remaining notes are on the crystal's structure and ground state.", "Few compounds of Pa have been made, so a missing competing phase is likelier than usual.", "A partly filled 5f shell has several states in r²SCAN, and a calculation can end in one that is up to 0.1 eV per atom above the lowest, with another gap and another ranking of the magnetic orders.", "The ground state's moments on protactinium and neptunium are the spins alone, without the orbital moments that spin–orbit coupling brings. The real moments on protactinium and neptunium, and their order, may be quite different, or they may vanish.", "r²SCAN puts the filled 5f levels of protactinium and neptunium too high and the empty ones too low, which can close a gap, and then makes its magnetic order unreliable.", "r²SCAN+rVV10 can give a metal moments that are too large, or that the real one lacks, and can choose the wrong order."], "structure": {"cell": {"a": 7.361, "b": 4.19, "c": 8.021, "beta": 107.27}, "sites": [["K", "1a", 0, 0, 0], ["K", "1e", 0.5, 0.5, 0], ["Pa", "1f", 0, 0.5, 0.5], ["Np", "1g", 0.5, 0, 0.5], ["Se", "2m", 0.2362, 0, 0.7149], ["Se", "2n", 0.2561, 0.5, 0.285]], "relaxed_in": "r²SCAN+rVV10", "starting_structure": "a calculated one from the Alexandria database"}, "values": {"filled_shells": {"K 3p": {"electrons_per_atom": 6.0, "centre_eV": -15.3, "lower_mark_eV": -15.4, "upper_mark_eV": -15.0}, "Pa 6d": {"electrons_per_atom": 2.4, "centre_eV": null, "lower_mark_eV": null, "upper_mark_eV": -1.1}, "Pa 5f": {"electrons_per_atom": 1.8, "centre_eV": -1.05, "lower_mark_eV": -3.6, "upper_mark_eV": -0.1}, "Np 6d": {"electrons_per_atom": 2.0, "centre_eV": null, "lower_mark_eV": null, "upper_mark_eV": -1.2}, "Np 5f": {"electrons_per_atom": 4.2, "centre_eV": -1.38, "lower_mark_eV": -2.5, "upper_mark_eV": -1.2}, "Se 4p": {"electrons_per_atom": 4.7, "centre_eV": -3.79, "lower_mark_eV": -4.9, "upper_mark_eV": -3.0}}, "states_at_the_fermi_level_per_eV_per_atom": 0.32, "mean_states_per_eV_per_atom_in_ranges_from_the_fermi_level": {"−1.5 to 0 eV": 0.5, "−0.3 to 0 eV": 0.43, "0 to 0.3 eV": 0.35, "0 to 1.5 eV": 1.31}, "shares_at_the_fermi_level_percent": {"Pa 5f": 46, "Np 6d": 16, "Pa 6d": 16, "Np 5f": 10, "Se 4p": 6, "the rest": 5}, "states_at_the_fermi_level_per_eV_per_atom_of_its_element": {"Pa 6d": 0.41, "Pa 5f": 1.19, "Np 6d": 0.42, "Np 5f": 0.25, "Se 4p": 0.041}}, "ground_state": {"method": "r²SCAN+rVV10", "program": "our DFT code", "energy_above_hull_meV_per_atom": 19, "magnetic_order": "ferromagnetic"}, "notes_on_the_results": {"notes": ["Part of Pa 6d lies far down, among the s bands, which pull its lower mark down to −12.9 eV, and can pull its centre too, which comes out at −4.76 eV, so neither is given as a value.", "Part of Np 6d lies far down, among the s bands, which pull its lower mark down to −13.0 eV, and can pull its centre too, which comes out at −4.71 eV, so neither is given as a value.", "Within 1.5 eV of the Fermi level the density of states, per eV and atom and averaged over about 0.1 eV, is highest (2.28) at +1.35 eV. Unaveraged, it is under 0.002, as in a gap or a very light band, from about −0.97 to −0.47 eV."]}, "run_times": {"this_property": ["Our DFT code, r²SCAN+rVV10 single point with density of states (8 atoms, 384 k-points, 5,280-point k-mesh for the density of states, spin-polarised): 16 min on 16 vCPUs (Intel Xeon)."]}}